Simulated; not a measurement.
{"formula": "Zn2TiO4", "space_group": "C2", "property": "refractive index and optical absorption", "method": {"name": "r²SCAN by independent particles, moved to HSE06's gap, without excitons, local fields, phonons or spin–orbit coupling", "program": "dft", "known_error": "In our tests on 54 crystals with direct gaps over 1.2 eV, it missed the refractive index measured below the gap by 3% on average, while Abbe numbers were about a quarter too high, and absorption near the edge was often only half the measured."}, "notes": ["The onsets share the error of HSE06's gap. In our tests on 25 oxides of early transition metals to which it gave 2 to 4 eV, HSE06 missed the measured gap, mostly an edge of absorption, by 0.4 eV on average, and was usually too wide.", "The remaining notes are on the crystal's structure and ground state.", "The gap in r²SCAN is typically 20 to 30% too narrow, by our tests."], "values": {"refractive_index_at_long_wavelengths": 2.1, "electronic_permittivity": 4.43, "refractive_index_at_589_nm": 2.17, "refractive_index_at_589_nm_by_polarisation": {"at 30° from a": 2.15, "along b": 2.17, "at 30° from c": 2.18}, "birefringence_at_long_wavelengths": 0.026, "birefringence_at_589_nm": 0.03, "abbe_number": 25, "onset_of_direct_absorption_at_1_per_μm_eV": 4.27, "onset_above_band_gap_eV": 0.3, "onset_of_direct_absorption_at_10_per_μm_eV": 4.64, "direct_absorption_at_589_nm_per_μm": 0, "efficiency_of_an_ideal_solar_cell_0.5_μm_thick_by_direct_absorption_percent": 0.0}, "measured": ["Measured on Zn2TiO4 (Fd-3m): refractive index 2.17 (at 589 nm)."], "structure": {"cell": {"a": 16.764, "b": 11.994, "c": 6.003, "beta": 90.19}, "sites": [["Zn", "2a", 0, -0.0003, 0], ["Zn", "2b", 0, 0.5, 0.5], ["Zn", "4c", 0.0623, 0.7509, 0.7457], ["Zn", "4c", 0.0632, 0.2517, 0.7439], ["Zn", "4c", 0.1249, 0.8784, 0.2495], ["Zn", "4c", 0.1252, 0.3782, 0.2589], ["Zn", "4c", 0.1862, 0.0052, 0.7608], ["Zn", "4c", 0.188, 0.5044, 0.7558], ["Zn", "4c", 0.249, 0.2563, 0.5037], ["Ti", "2a", 0, 0.4963, 0], ["Ti", "2b", 0, 0.997, 0.5], ["Ti", "4c", 0.1244, 0.1293, 0.2484], ["Ti", "4c", 0.1256, 0.627, 0.2628], ["Ti", "4c", 0.2479, 0.7591, 0.9955], ["O", "4c", 0.0001, 0.3901, 0.7641], ["O", "4c", 0.0007, 0.8903, 0.7329], ["O", "4c", 0.0082, 0.1207, 0.2639], ["O", "4c", 0.0086, 0.6203, 0.235], ["O", "4c", 0.1165, 0.5096, 0.0162], ["O", "4c", 0.118, 0.0125, 0.4898], ["O", "4c", 0.1218, 0.0086, 0.0316], ["O", "4c", 0.1253, 0.5113, 0.4774], ["O", "4c", 0.1263, 0.7468, 0.47], ["O", "4c", 0.1273, 0.2474, 0.4739], ["O", "4c", 0.1321, 0.2433, 0.0145], ["O", "4c", 0.1329, 0.7451, 0.0096], ["O", "4c", 0.2418, 0.1363, 0.2401], ["O", "4c", 0.2412, 0.6349, 0.2302], ["O", "4c", 0.2496, 0.3651, 0.768], ["O", "4c", 0.2498, 0.8666, 0.7644]], "relaxed_in": "r²SCAN", "starting_structure": "a calculated one from the Materials Project"}, "ground_state": {"method": "r²SCAN", "program": "dft", "energy_above_hull_meV_per_atom": 17, "magnetic_order": "none"}, "notes_on_the_results": {"notes": ["Every transition is moved up by 1.37 eV, which makes the least direct gap 4.09 eV, as in HSE06. The band gap in HSE06 is 3.96 eV, and without phonons nothing is absorbed between the two.", "The transition across r²SCAN's least direct gap, at Γ, is weak: its Kane energy 2|p|²/m is 0.02 eV, as a mean over polarisations. That is summed over the 3 transitions within about 0.03 eV of the lowest. The first transition at that point whose mean Kane energy is 1 eV or more lies 1.35 eV higher.", "The polarisations' onsets lie close together: their spread, from where one reaches 1 per μm to where all do, is 0.07 eV.", "Up to 11 eV, the mean ε₂, smoothed by 0.1 eV, has peaks of 5.2 at 5.3 eV and 5.3 at 9.0 eV."]}, "run_times": {"this_property": ["HSE06 single point (56 atoms, 16 k-points): 44 s on 32 vCPUs (Intel Xeon).", "r²SCAN single point with independent-particle optics (56 atoms, 32 k-points, 16-point k-mesh for the optics, 422 bands, k·p interpolation between the k-points): 89 s on 16 vCPUs (AMD EPYC).", "r²SCAN single point with independent-particle optics (56 atoms, 32 k-points, 1 k-point for the optics, 120 empty bands): 43 s on 16 vCPUs (AMD EPYC).", "Together these used 59 vCPU-minutes."]}}